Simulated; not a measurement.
{"formula": "NaC4N3", "space_group": "P-1", "property": "Bader charges", "method": {"name": "r²SCAN, with Bader's analysis of the density", "program": "our DFT code", "known_error": "In our tests on over 100 crystals, our DFT code's and VASP's mean charges of an element differed by 0.01 e in the median, and by about 0.3 e at most, in perchlorates, where our DFT code's match a calculation with all the electrons."}, "notes": ["Sites are numbered by element in the order of the structure's list, and are given only where an element's atoms differ by 0.05 e or more.", "A Bader charge is not an oxidation state: in a salt it's usually smaller, and in an alloy it also counts how the atoms share the space.", "Our own script averages the atoms' charges, and gives any maximum of the density on a bond between two like atoms of a non-metal or metalloid to those atoms.", "The remaining notes are on the crystal's structure and ground state.", "The gap in r²SCAN is typically 20 to 30% too narrow, by our tests."], "values": {"mean_charges_e": {"Na": 0.9, "C": 0.81, "N": -1.38}, "charges_of_unlike_sites_e": {"C1": 0.98, "C2": 0.95, "C3": 0.36, "C4": 0.95, "N1": -1.34, "N2": -1.42, "N3": -1.38}, "mean_basin_volumes_Å3": {"Na": 8.8, "C": 10.2, "N": 22.9}}, "structure": {"cell": {"a": 3.693, "b": 7.672, "c": 9.248, "alpha": 73.89, "beta": 90, "gamma": 80.22}, "sites": [["Na", "2i", 0.1792, 0.1517, 0.3409], ["C", "2i", 0.2345, 0.2299, 0.9494], ["C", "2i", 0.2516, 0.1825, 0.7003], ["C", "2i", 0.2871, 0.2926, 0.7945], ["C", "2i", 0.3585, 0.4706, 0.7334], ["N", "2i", 0.1901, 0.182, 0.0774], ["N", "2i", 0.2235, 0.0913, 0.6206], ["N", "2i", 0.4161, 0.6196, 0.684]], "relaxed_in": "r²SCAN", "starting_structure": "a calculated one from the Materials Project"}, "ground_state": {"method": "r²SCAN", "program": "our DFT code", "energy_above_hull_meV_per_atom": 304, "magnetic_order": "none"}, "notes_on_the_results": {"notes": ["The basins leave out 4% of the cell, where the density is under 0.001 electrons per bohr³."]}, "run_times": {"this_property": ["Our DFT code, r²SCAN single point with Bader charges (16 atoms, 180 k-points): 8 s on 16 vCPUs (AMD EPYC)."]}}